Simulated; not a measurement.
{"formula": "KCuMgSe2", "space_group": "P2/c", "property": "orbital make-up of the electronic states", "method": {"name": "r²SCAN+rVV10, with Löwdin's projections of the states", "program": "our DFT code", "known_error": "In our tests on 61 crystals, our DFT code and VASP agreed within 0.05 eV on a centre and 1 point on a share nine times in ten, but another choice of orbitals often changes a share by 10 to 60% of itself, and typically moves a centre by 0.1 eV, or by 0.3 for an early metal's d and 0.7 for a metal's p."}, "notes": ["Our DFT code projects the states on free atoms' orbitals, made orthogonal by Löwdin's method, and our own script averages over energy, so counts and shares are approximate.", "A shell's centre is the mean energy of the middle 80% of its filled states, over all its element's atoms, and its marks are the means around their 10% and 90% points. Its count includes its share of the bonds, so a formally empty shell has one too.", "Energies are from the valence-band top, and states are counted down to −12 eV, or −17 for K 3p and Se 4p. A shell may have gaps between its marks, so its centre is a mean and needn't be a level. Weight in a distant band can pull a mark far out, and the centre too.", "The shares of the highest filled and the lowest empty state are means over any states that are degenerate with them. Those within 0.3 eV can differ, since a flatter band nearby can outweigh that state.", "These states are calculated without spin–orbit coupling, which would split Se 4p.", "The remaining notes are on the crystal's structure and ground state.", "r²SCAN+rVV10 puts Cu's and Ag's filled d levels too high, so such a compound's gap is typically 0.6 to 1.1 eV too narrow, and can close."], "caution": "Some of these results are doubtful; see the notes after them.", "structure": {"cell": {"a": 7.58, "b": 5.686, "c": 6.321, "beta": 112.09}, "sites": [["K", "2e", 0, 0.2693, 0.25], ["Cu", "2b", 0.5, 0.5, 0], ["Mg", "2f", 0.5, 0.9998, 0.25], ["Se", "4g", 0.2697, 0.2239, 0.8959]], "relaxed_in": "r²SCAN+rVV10", "starting_structure": "a calculated one from the Alexandria database"}, "values": {"filled_shells": {"K 3p": {"electrons_per_atom": 6.0, "centre_eV": -13.86, "lower_mark_eV": -13.9, "upper_mark_eV": -13.8}, "Cu 3d": {"electrons_per_atom": 9.8, "centre_eV": -1.36, "lower_mark_eV": -2.8, "upper_mark_eV": -0.5}, "Se 4p": {"electrons_per_atom": 5.2, "centre_eV": -2.28, "lower_mark_eV": -3.9, "upper_mark_eV": -0.5}}, "shares_within_0.3_eV_of_the_valence_band_top_percent": {"Cu 3d": 51, "Se 4p": 41, "the rest": 8}, "shares_within_0.3_eV_of_the_conduction_band_bottom_percent": {"Se 4p": 6, "Cu 3d": 1, "the rest": 93}, "shares_of_the_highest_filled_state_percent": {"Cu 3d": 60, "Se 4p": 24, "the rest": 15}, "shares_of_the_lowest_empty_state_percent": {"Se 4p": 5, "Cu 3d": 2, "the rest": 93}}, "ground_state": {"method": "r²SCAN+rVV10", "program": "our DFT code", "energy_above_hull_meV_per_atom": 48, "magnetic_order": "none"}, "notes_on_the_results": {"notes": ["The highest energy at which K 3p holds most of the states is −13.77 eV, and the next band begins 0.80 eV above that.", "The rest of the states lies in shells that aren't named, such as most elements' outer s, or in no orbital, as between the atoms. At the conduction-band bottom it is so large that the named shells are a poor description. Most metals' empty p shells aren't projected on, so their neighbours' counts and shares take in part of that weight.", "The remaining notes are on the crystal's structure and ground state.", "Another structure of this formula, one from our own calculations in space group I-4m2, lies 45 meV per atom below the crystal."]}, "run_times": {"this_property": ["Our DFT code, r²SCAN+rVV10 single point with density of states (10 atoms, 100 k-points, 800-point k-mesh for the density of states): 49 s on 16 vCPUs (Intel Xeon)."]}}